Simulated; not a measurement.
{"formula": "Na2PtF6", "space_group": "P321", "property": "Seebeck coefficient against doping and temperature", "of": {"carriers": "electrons"}, "method": {"name": "Boltzmann equation at a constant relaxation time, on r²SCAN's bands with spin–orbit coupling", "program": "The DFT code and BoltzTraP2 26.3.1", "known_error": "In our only tests with gaps over 1 eV in r²SCAN, on three oxides and TiCoSb, whose gaps reach 2.2 eV, it fell short of all 14 measured coefficients, typically by a third. Our checks add no k-points between the lines that a note describes, so a value can occasionally be off by several times what they show, above all where many bands cross near an edge, as in a supercell."}, "notes": ["Each mass is that of one parabolic band with as many electrons and the same conductivity or Seebeck coefficient.", "The values without an axis are for grains of all orientations side by side.", "While one sign of carrier conducts, the coefficient depends on how the relaxation time changes with energy, and not on its length. The second set of values has scattering in proportion to the density of states, which in doped crystals missed measurements by more, nearly always falling short, and sometimes had the wrong sign.", "Doping only moves the Fermi level in the static crystal's bands, which is crude at 10²¹ per cm³. Phonon drag and polarons are left out, and whether the crystal can be so doped or so heated isn't calculated.", "The remaining notes are on the crystal's structure and ground state.", "In our tests on compounds of Rh, Ir, Pd, Pt or Au with oxygen or a halogen, the gap in r²SCAN was typically 30 to 50% narrower than HSE06's, which may itself be too wide.", "With spin–orbit coupling a gap in r²SCAN is usually too narrow, so it needn't be nearer the real one than the gap without."], "caution": "Some of these results are doubtful; see the notes after them.", "structure": {"cell": {"a": 9.301, "c": 5.11}, "sites": [["Na", "3e", 0.3676, 0, 0], ["Na", "3f", 0.7014, 0, 0.5], ["Pt", "1a", 0, 0, 0], ["Pt", "2d", "1/3", "2/3", 0.4967], ["F", "6g", 0.095, 0.2016, 0.2086], ["F", "6g", 0.1348, 0.5849, 0.2821], ["F", "6g", 0.2208, 0.4671, 0.7107]], "relaxed_in": "r²SCAN", "starting_structure": "a calculated one from the Materials Project"}, "values": {"net_doping_per_cm3": [1e+18, 1e+19, 1e+20, 1e+21], "seebeck_coefficient_microvolt_per_K": {"300 K": [-861, -663, -464, -265], "600 K": [-881, -683, -484, -284], "900 K": [-886, -688, -489, -288]}, "seebeck_coefficient_with_scattering_by_density_of_states_microvolt_per_K": {"300 K": [-856, -658, -460, -262], "600 K": [-883, -685, -486, -286], "900 K": [-888, -690, -491, -291]}, "seebeck_coefficient_by_axis_microvolt_per_K": {"a": {"300 K": [-867, -669, -471, -275], "600 K": [-905, -707, -508, -309], "900 K": [-907, -708, -510, -309]}, "c": {"300 K": [-860, -661, -463, -263], "600 K": [-874, -676, -477, -276], "900 K": [-879, -681, -482, -281]}}, "conductivity_over_relaxation_time_1e18_per_ohm_m_s": {"300 K": [0.00047, 0.0047, 0.047, 0.45], "600 K": [0.00029, 0.0029, 0.029, 0.28], "900 K": [0.0002, 0.002, 0.02, 0.2]}, "conductivity_over_relaxation_time_by_axis_1e18_per_ohm_m_s": {"a": {"300 K": [0.00013, 0.0013, 0.013, 0.13], "600 K": [9.5e-05, 0.00095, 0.0095, 0.093], "900 K": [7.4e-05, 0.00074, 0.0074, 0.073]}, "c": {"300 K": [0.0011, 0.011, 0.11, 1.1], "600 K": [0.00068, 0.0068, 0.068, 0.65], "900 K": [0.00046, 0.0046, 0.046, 0.44]}}, "fermi_level_above_the_conduction_band_bottom_eV": {"300 K": [-0.22, -0.16, -0.1, -0.03], "600 K": [-0.47, -0.35, -0.23, -0.11], "900 K": [-0.73, -0.55, -0.38, -0.19]}, "conductivity_mass_in_electron_masses": {"300 K": [60, 60, 60, 62], "600 K": [97, 97, 98, 100], "900 K": [140, 140, 140, 140]}, "seebeck_mass_in_electron_masses": {"300 K": [17, 17, 17, 17], "600 K": [10, 10, 10, 9.6], "900 K": [7.0, 7.0, 6.9, 6.6]}, "highest_power_factor_over_relaxation_time_1e10_W_per_m_K2_s": {"300 K": 3.2, "600 K": 2.3, "900 K": 1.6}, "doping_at_that_power_factor_per_cm3": {"300 K": 1e+21, "600 K": 1e+21, "900 K": 1e+21}, "seebeck_coefficient_at_that_power_factor_microvolt_per_K": {"300 K": -265, "600 K": -284, "900 K": -288}, "gap_of_these_bands_eV": 3.11}, "ground_state": {"method": "r²SCAN", "program": "dft", "energy_above_hull_meV_per_atom": 0, "magnetic_order": "none"}, "notes_on_the_results": {"notes": ["The electrons are so heavy that they may hop rather than move in bands, which the calculation assumes.", "The bands have a gap of 3.11 eV, against a gap of 3.32 eV without spin–orbit coupling.", "Within 0.3 eV of their bottom, the conduction bands have minima at H (one valley, shared by 2 bands), at A (one valley, 0.03 eV higher), at L (one valley, 0.04 eV higher), at H (one valley, 0.09 eV higher) and further off at other points. Valleys with a barrier of under 15 meV between them count as one. Where two bands cross, the interpolation can make the crossing look like a valley.", "The sums count the calculated bands' states within 1.2 eV of the band edges, with BoltzTraP2's limit on the Fermi function's argument (fd._FD_XMAX) set to 60. For the second set, our script finds the mean squared velocity at each energy in bins of 0.005 meV, on up to eight randomly shifted k-meshes.", "BoltzTraP2 interpolated the bands from 121 k-points that symmetry leaves distinct, and misses further points near the edges by about 1 meV. The crystal's lattice planes lie up to 8.1 Å apart, so each k-point near a band edge was put on a line of 16 across the zone, at right angles to those planes. As a check, the sums were repeated with lines of half as many, with other random shifts. That changes the given tables of Seebeck coefficients and conductivities by 2% or less, with a coefficient's size taken as at least 86 μV/K and at most 500.", "The highest power factor is sought among the dopings of 10¹⁷ to 10²¹ per cm³ that give the coefficient the carriers' own sign, and leave the Fermi level within 0.5 eV of the gap. At 300, 600 and 900 K it is still rising at one of those limits."]}, "run_times": {"this_property": ["r²SCAN+SOC single point with band energies, 2 runs (27 atoms, 36 k-points): 76 s (bands at 23 k-points) and 98 s (bands at 28 k-points) on 16 vCPUs (Intel Xeon).", "r²SCAN+SOC single point with band energies (27 atoms, 36 k-points, bands at 104 k-points): 2.9 min on 16 vCPUs (Intel Xeon).", "BoltzTraP2, band interpolation and Boltzmann transport, 2 runs (27 atoms, 30 bands): 48 s (57 irreducible k-points) and 52 s (121 irreducible k-points) on 4 vCPUs (Intel Xeon).", "BoltzTraP2, band interpolation and search for valleys (27 atoms, 30 bands, 23 irreducible k-points): 3 s on 4 vCPUs (AMD EPYC).", "Together these used 99 vCPU-minutes."]}}